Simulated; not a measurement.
{"formula": "Sr8SnBi5", "space_group": "I-4", "property": "magnetic ground state among collinear orders", "method": {"name": "r²SCAN+rVV10", "program": "dft", "known_error": "On metals with no moment on V to Ni or in an f shell in our tests, it told rightly whether a magnet has a net moment or is an antiferromagnet in 4 of 7, gave moments to 7 of 18 that have no magnetic order, and made weak magnets' moments several times too large. Its competing phases and elements may have used any of our builds. Put on one zero, their energies agreed within 0.13 meV per atom in nine of ten, but about one magnetic run in fifty ended in another state."}, "notes": ["The moments are spins alone, and a site's is that within a sphere whose radius is about 0.4 of its atom's shortest bond.", "The values with spin–orbit coupling rest on a further run, with no atom moved and the spins started along c. All the others leave it out.", "r²SCAN+rVV10 can give a metal moments that are too large, or that the real one lacks, and can choose the wrong order."], "caution": "Some of these results are doubtful; see the notes after them.", "values": {"magnetic_order": "antiferromagnetic", "kind_of_order_is_decided_in_this_method": true, "net_moment_μB_per_formula_unit": 0.0, "site_moments_μB": {"Sn": [0.74, -0.74]}, "with_spin_orbit": {"sizes_of_spin_moments_μB": {"Sn": 0.49}}, "without_it_on_the_same_k_points": {"sizes_of_spin_moments_μB": {"Sn": 0.73}}, "list_of_orders": [{"order": "the ground state's order (spins opposed in all of the Sn–Sn pairs at 8.76 Å)", "energy_meV_per_magnetic_atom": -55}, {"order": "spins opposed in half of the Sn–Sn pairs at 8.76 Å", "energy_meV_per_magnetic_atom": -32}, {"order": "parallel spins", "energy_meV_per_magnetic_atom": 0}, {"order": "no moments", "energy_meV_per_magnetic_atom": 47}]}, "structure": {"cell": {"a": 10.144, "c": 10.069}, "sites": [["Sr", "8g", 0.074, 0.3308, 0.9499], ["Sr", "8g", 0.0739, 0.1823, 0.31], ["Sn", "2a", 0, 0, 0], ["Bi", "2c", 0, 0.5, 0.25], ["Bi", "8g", 0.1313, 0.2511, 0.631]], "relaxed_in": "r²SCAN+rVV10", "starting_structure": "a calculated one from the Alexandria database"}, "ground_state": {"method": "r²SCAN+rVV10", "program": "dft", "energy_above_hull_meV_per_atom": 58}, "notes_on_the_results": {"notes": ["By their coarse meshes of k-points, the list's energies can be several meV off.", "Spins are opposed in all of the Sn–Sn pairs at 8.76 Å and in none at 10.07 Å. The spins form alternating (100) layers, 5.1 Å apart.", "This is the lowest state found from four collinear starts. The list's distances and energies, per Sn, are from rougher runs with fewer k-points, on the structure relaxed from parallel spins. With the two compared states relaxed and with the full k-points, this state lies 76 meV per Sn below parallel spins.", "The ground state's bands, in r²SCAN+rVV10, touch or overlap only slightly, and that functional can close a real gap.", "Spin–orbit coupling takes the ground state's density of states at the Fermi level from 0.12 to 0.51 per eV per atom. So large a change may come from a sharp peak, and is then unreliable."]}}